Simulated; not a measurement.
{"formula": "Cs2SnH4F10", "space_group": "P2_1/c", "property": "Mössbauer parameters", "of": {"nucleus": "119Sn"}, "method": {"name": "r²SCAN", "program": "dft", "known_error": "In our tests its isomer shifts missed 27 measured ones by 0.12 mm/s on average, and its splittings were typically a quarter off, and too large for tin(II)."}, "notes": ["The parameters are for atoms at rest. Velocities are for the γ ray of 23.87 keV. The splitting has the sign of eQVzz, for the excited level's tabulated quadrupole moment Q of −132 mb (Stone, IAEA, INDC(NDS)-0833, 2021).", "The isomer shift is against CaSnO₃ or SnO₂, from the density at the nucleus by a straight line that is fitted to the measured shifts of 27 sites. How well it ranks similar crystals hasn't been tested.", "Spin–orbit coupling is left out, which can move the gradients at and beside Sn. In our tests it moved some heavy elements' by next to nothing, and Bi's in Bi₂Se₃ by over half.", "The remaining notes are on the crystal's structure and ground state.", "The gap of a halide in r²SCAN is typically 25 to 35% too narrow, by our tests."], "structure": {"cell": {"a": 7.819, "b": 7.049, "c": 10.466, "beta": 115.56}, "sites": [["Cs", "4e", 0.3712, 0.2161, 0.8344], ["Sn", "2a", 0, 0, 0], ["H", "4e", 0.1809, 0.5898, 1.0014], ["H", "4e", 0.2209, 0.7032, 0.7761], ["F", "4e", 0.0224, 0.7333, 0.9489], ["F", "4e", 0.0488, 0.5807, 0.6949], ["F", "4e", 0.2728, 0.0345, 0.065], ["F", "4e", 0.2872, 0.5047, 0.0356], ["F", "4e", 0.3369, 0.7266, 0.3219]], "relaxed_in": "r²SCAN", "starting_structure": "a guess, made by putting other elements into another crystal's structure, and relaxing or resizing it with learned potentials"}, "values": {"sites": {"Sn": {"isomer_shift_mm_per_s": -0.26, "quadrupole_splitting_mm_per_s": 0.43, "Vzz_1e21_V_per_m2": -5.12, "asymmetry": 0.21, "Vzz_axis": "towards a neighbouring F"}}}, "ground_state": {"method": "r²SCAN", "program": "dft", "energy_above_hull_meV_per_atom": 0, "magnetic_order": "none"}, "notes_on_the_results": {"notes": ["By Löwdin's projections, Sn's valence shell holds 0.71 s and 1.22 p electrons, of which the p orbital along the axis of Vzz holds 0.41 electrons, and the two across it 0.40 each on average. These counts move charge from anions to cations, so they compare only between sites with like neighbours, and to about 0.03 electron. In our tests an imbalance of under 0.2 electron followed the gradient poorly. In a few test crystals an s electron was worth about +3.6 mm/s of shift, and a p electron −0.4."]}, "run_times": {"this_property": ["r²SCAN single point with electric field gradients (34 atoms, 72 k-points): 12 s on 16 vCPUs (Intel Xeon).", "r²SCAN single point (34 atoms, 72 k-points): 31 s on 16 vCPUs (Intel Xeon).", "Together these used 11 vCPU-minutes."]}}